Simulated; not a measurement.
{"formula": "Sr2Pt6SnSi", "space_group": "C2/m", "property": "plasma frequency and Fermi velocity", "method": {"name": "r²SCAN", "program": "The DFT code and BoltzTraP2 26.3.1", "known_error": "In our tests on 28 metals, its plasma frequencies missed the measured ones by 13% in the median and were mostly too high, most of all in the magnets Fe and FeSn, at 1.7 and 2.6 times the measured."}, "notes": ["BoltzTraP2 interpolated the bands from 2101 irreducible k-points. The sums over the Fermi surface are at 300 K, without spin–orbit coupling. The plasma frequency is Drude's, unscreened. All electrons are taken to have one mean free path λ, which isn't calculated. Correlations that make electrons heavier are left out."], "values": {"plasma_frequency_eV": 3.47, "rms_fermi_velocity_1e5_m_per_s": 6.12, "resistivity_times_mean_free_path_1e-16_ohm_m2": 26.0, "lowest_plasma_frequency_eV": 2.99, "highest_plasma_frequency_eV": 3.79, "resistivity_times_mean_free_path_along_best_axis_1e-16_ohm_m2": 22.6, "resistivity_times_mean_free_path_along_worst_axis_1e-16_ohm_m2": 36.3}, "structure": {"cell": {"a": 12.008, "b": 5.597, "c": 8.379, "beta": 129.94}, "sites": [["Sr", "4i", 0.2525, 0, 0.7995], ["Pt", "4i", 0.2545, 0, 0.3801], ["Pt", "8j", 0.0245, 0.2499, 0.2907], ["Sn", "2a", 0, 0, 0], ["Si", "2d", 0, 0.5, 0.5]], "relaxed_in": "r²SCAN", "starting_structure": "a calculated one from the Alexandria database"}, "ground_state": {"method": "r²SCAN", "program": "dft", "energy_above_hull_meV_per_atom": 84, "magnetic_order": "none"}, "notes_on_the_results": {"notes": ["The plasma frequency is 3.79 eV along b, 3.57 normal to the bc plane and 2.99 along c, with a root mean square of 3.47. On their own k-mesh, these sums have 0.26 states per eV and atom at the Fermi level.", "The resistivity times λ is 22.6 × 10⁻¹⁶ Ω m² along b, 22.8 normal to the bc plane and 36.3 along c, with a harmonic mean of 26.0."]}, "run_times": {"this_property": ["r²SCAN single point with band energies, 8 runs (10 atoms, 240 k-points): from 22 s (bands at 106 k-points) to 97 s (bands at 320 k-points) on 16 vCPUs (Intel Xeon), summing to 6.3 min.", "BoltzTraP2, band interpolation and Boltzmann transport, 4 runs (10 atoms, 4 bands): from 3 s (106 irreducible k-points) to 18 s (2,101 irreducible k-points) on 4 vCPUs (AMD EPYC), summing to 28 s.", "Together these used 1.7 vCPU-hours."]}}